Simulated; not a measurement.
{"material": "amorphous SiO₂/largely crystalline HfO₂ with an oxide layer of 50% B and 50% Sr", "family": "dipole layers between amorphous silica and largely crystalline hafnia", "design": {"dopant": "B", "codopant": "Sr", "share": 50}, "added_cations_1e14_per_cm2": {"B": 3.63, "Sr": 3.63}, "method": "Learned potentials made this structure. NEP89 quenched the two films, and PET-MAD relaxed them, and then, with every mass set to 25 u, melted the middle of the stack at 5000 K, held it at 3200 K for 4.5 ps, cooled it to 1400 K in 9 ps and then to 100 K, and relaxed it. r²SCAN at 500 eV (PAW, Γ point, dipole correction) then relaxed it for up to 12 steps, towards 0.12 eV/Å. Atoms tagged 0 stayed where the potentials put them, and those tagged 2 moved as one body. The undoped stacks' and crystalline oxides' values were calculated beforehand in the DFT code, with the same PAW files. A threshold shift is the vacuum step of a blank, which is the same stack with a layer of HfO₂, less this stack's.", "check_against_measurements": "This method missed its check: for six elements, differences between mean shifts were 0.32 V off, where 0.25 was allowed and predicting no change gives 0.44. That supports a large change's direction, and not its size. The other quantities are unchecked. No measured shift was compared for B. Measured with Sr alone, in other stacks: the most negative of five caps of unknown dose (Kirsch et al., Applied Physics Letters, 2008), whose shifts were 0.25 to 0.6 V in size (Sivasubramani et al., VLSI Symposium 2007).", "limits": "There is no silicon channel, gate metal or fixed charge, and the layer was put at the interface by hand. The potentials have no explicit long-range electrostatics. PET-MAD's energies favour large dipoles more than r²SCAN's do, so it probably exaggerates differences between layers. The slab's free faces can set its gap. The melt's height is fixed by an assumed volume for each oxide, which the added thickness mostly repeats.", "note": "This is one small glass. Its step scatters from glass to glass by 0.6 to 1.2 V, depending on the layer, so only the mean of many is a prediction. A state's shares are as the DFT code divides it among the atoms, and another division would give other shares.", "zero_of_the_shifts": "The blank only adds HfO₂ to HfO₂, which should shift nothing, yet its vacuum step lies 0.26 ± 0.05 V from that of the stack with no layer, for an unknown cause. So the zero of these shifts is unsure by about that much, and those from the blank were mostly more negative than the measured ones.", "threshold_shift_of_all_cells_V": {"mean": -0.779, "standard_error": 0.09, "cells": 127, "mean_from_the_stack_with_no_layer": -0.516}, "r2SCAN": {"vacuum_step_hafnia_less_silica_eV": -3.264, "slab_gap_eV": 2.478, "highest_filled_state_shares": {"O": 0.94, "Si": 0.05, "Hf": 0.0, "Sr": 0.01, "B": 0.0}, "lowest_empty_state_shares": {"O": 0.39, "Si": 0.0, "Hf": 0.61, "Sr": 0.0, "B": 0.0}, "threshold_shift_V": 1.802, "largest_force_left_eV_per_angstrom": 0.301, "dopants": {"B": {"effective_coordination_number": 2.96, "oxygen_bond_angstrom": 1.369, "share_of_its_oxygens_on_Si": 0.08, "share_of_its_oxygens_on_Hf": 0.83}, "Sr": {"effective_coordination_number": 4.08, "oxygen_bond_angstrom": 2.429, "share_of_its_oxygens_on_Si": 0.47, "share_of_its_oxygens_on_Hf": 0.65}}, "Si_O_Si_bridges": 43, "oxygens_on_one_Si": 10, "O_O_bonds": 0}, "structure_from_the_learned_potentials": {"cell_angstrom": [10.5, 10.5, 29.0], "elements": "O Si O O O O O O O O O O O Si Si Si O O Si Si O O O O Si Si O Si Si O Si O Si O O O O Si O Si Si O O O Si O O O O O Si O O O O O O O Si O Si O Si O O Si Si Si Si O O O Hf O O Hf Hf O O O O O O O O O O O O Hf O O O Hf O Hf O O O O O O Hf O Hf O O Hf Hf Hf O O Hf O O O Hf Hf O O O O Hf O Hf Hf O Hf O Hf O Hf O O Hf Hf O O O Hf O O O Hf Sr Sr O Sr O O B O O B O Sr O B O O O B", "tags": "011001110001000011001101111100011001001110000010100101100001111000110011111211222221112122211112112122211122112122221122112121221122211222111212111111111111111111", "positions_angstrom": [[9.02, 7.674, 6.126], [8.476, 9.452, 12.204], [1.79, 9.367, 9.765], [6.569, 7.898, 8.736], [5.704, 0.952, 7.778], [3.924, 10.254, 14.226], [5.665, 8.513, 11.842], [0.259, 2.118, 11.199], [7.184, 9.766, 6.188], [5.627, 4.313, 5.56], [6.888, 3.154, 7.445], [8.975, 3.649, 12.537], [9.786, 10.264, 6.086], [10.114, 6.482, 6.464], [3.222, 9.884, 6.406], [6.782, 3.162, 5.816], [10.213, 8.729, 15.054], [1.946, 0.092, 12.328], [4.653, 4.762, 6.826], [9.652, 3.538, 6.1], [5.695, 6.125, 10.468], [1.244, 6.916, 10.925], [3.261, 10.345, 7.958], [5.725, 2.705, 9.806], [4.893, 7.164, 11.421], [2.168, 7.804, 9.863], [2.607, 1.559, 9.912], [1.078, 6.243, 12.385], [9.175, 4.836, 8.722], [6.327, 1.685, 5.326], [5.993, 0.391, 6.254], [6.524, 10.137, 9.921], [9.438, 7.572, 14.252], [0.166, 2.249, 5.959], [3.303, 5.57, 6.401], [2.258, 6.545, 13.484], [5.41, 5.811, 7.792], [2.508, 6.942, 6.818], [4.596, 0.459, 11.746], [3.691, 5.99, 14.035], [7.593, 9.013, 9.377], [2.224, 7.022, 8.411], [3.272, 8.268, 6.326], [9.987, 6.098, 8.056], [8.67, 9.215, 6.616], [1.891, 0.118, 5.785], [8.424, 8.684, 10.764], [4.352, 3.371, 7.662], [7.197, 10.475, 12.39], [10.084, 5.055, 5.654], [0.534, 0.724, 6.488], [9.893, 4.399, 10.107], [1.067, 7.062, 6.107], [0.495, 1.809, 13.65], [4.672, 6.26, 12.767], [8.748, 9.251, 8.238], [8.274, 3.358, 5.245], [9.363, 3.619, 7.684], [5.638, 2.512, 8.251], [3.214, 2.166, 13.157], [5.91, 10.091, 11.428], [8.932, 6.458, 15.344], [10.15, 3.628, 11.5], [4.597, 10.316, 5.686], [0.81, 0.624, 8.118], [6.348, 6.304, 8.991], [0.55, 0.915, 12.287], [3.42, 0.538, 12.95], [2.168, 0.381, 9.008], [7.698, 5.417, 8.986], [9.817, 10.348, 12.327], [3.61, 7.632, 10.599], [9.907, 9.801, 16.671], [4.201, 6.2, 19.63], [7.152, 8.703, 20.153], [1.974, 0.826, 23.323], [2.032, 2.596, 19.459], [2.145, 7.564, 18.776], [3.723, 7.224, 23.754], [3.723, 10.031, 23.695], [7.222, 10.033, 23.703], [7.225, 1.975, 23.753], [3.724, 4.782, 23.7], [7.492, 0.988, 19.728], [3.617, 3.719, 20.187], [0.291, 1.055, 16.17], [8.964, 4.829, 21.747], [8.046, 0.012, 16.216], [8.973, 7.55, 21.939], [8.973, 0.828, 23.325], [5.472, 10.077, 21.741], [0.238, 4.135, 15.269], [5.086, 5.118, 17.251], [5.464, 7.906, 19.266], [9.058, 8.575, 18.028], [1.974, 6.076, 23.327], [5.398, 9.893, 18.389], [0.296, 9.149, 20.161], [8.963, 10.077, 21.741], [6.306, 1.433, 15.646], [7.222, 4.784, 23.708], [5.473, 4.828, 21.746], [5.475, 0.827, 23.327], [1.863, 1.272, 17.963], [5.441, 4.576, 19.367], [5.326, 7.502, 17.287], [3.724, 1.972, 23.753], [0.225, 3.413, 22.227], [1.778, 3.238, 14.211], [2.119, 5.744, 19.751], [1.971, 4.824, 21.745], [0.974, 6.847, 16.844], [3.726, 8.662, 22.224], [1.975, 2.298, 21.935], [5.474, 7.549, 21.942], [1.971, 10.073, 21.74], [2.124, 9.708, 19.465], [8.728, 5.54, 19.791], [0.222, 10.032, 23.693], [0.225, 7.224, 23.753], [3.303, 0.927, 19.899], [9.745, 0.668, 18.554], [0.224, 8.661, 22.223], [0.118, 6.108, 19.911], [7.224, 3.418, 22.23], [8.752, 2.376, 18.931], [7.225, 7.226, 23.755], [3.725, 3.413, 22.227], [0.117, 2.922, 20.058], [10.138, 5.454, 16.54], [0.226, 1.973, 23.752], [8.972, 6.078, 23.33], [5.476, 2.3, 21.941], [7.451, 3.756, 20.035], [8.862, 9.728, 19.61], [5.475, 6.077, 23.331], [8.974, 2.301, 21.939], [0.223, 4.782, 23.698], [3.783, 8.789, 20.163], [5.39, 0.855, 19.647], [1.87, 4.33, 18.42], [1.974, 7.547, 21.937], [6.837, 6.208, 19.396], [7.223, 8.667, 22.227], [5.657, 9.457, 15.582], [8.815, 2.428, 14.433], [5.342, 2.59, 18.636], [4.619, 2.948, 16.202], [10.254, 6.794, 13.09], [8.276, 8.375, 13.423], [1.441, 7.831, 17.639], [9.149, 4.553, 18.088], [4.396, 6.624, 15.374], [1.445, 1.522, 16.655], [1.33, 9.201, 17.482], [3.825, 3.166, 10.887], [3.452, 4.443, 14.403], [7.404, 1.217, 16.392], [2.288, 2.323, 15.915], [1.003, 4.544, 12.243], [8.022, 2.269, 17.066], [4.932, 6.352, 16.665]]}, "structure_after_r2SCAN": {"cell_angstrom": [10.5, 10.5, 29.0], "elements": "O Si O O O O O O O O O O O Si Si Si O O Si Si O O O O Si Si O Si Si O Si O Si O O O O Si O Si Si O O O Si O O O O O Si O O O O O O O Si O Si O Si O O Si Si Si Si O O O Hf O O Hf Hf O O O O O O O O O O O O Hf O O O Hf O Hf O O O O O O Hf O Hf O O Hf Hf Hf O O Hf O O O Hf Hf O O O O Hf O Hf Hf O Hf O Hf O Hf O O Hf Hf O O O Hf O O O Hf Sr Sr O Sr O O B O O B O Sr O B O O O B", "tags": "011001110001000011001101111100011001001110000010100101100001111000110011111211222221112122211112112122211122112122221122112121221122211222111212111111111111111111", "positions_angstrom": [[9.02, 7.674, 6.126], [8.365, 9.513, 12.218], [1.786, 9.385, 9.762], [6.569, 7.898, 8.736], [5.704, 0.952, 7.778], [3.762, 10.319, 13.991], [5.581, 8.567, 11.762], [0.107, 2.194, 11.131], [7.184, 9.766, 6.188], [5.627, 4.313, 5.56], [6.888, 3.154, 7.445], [8.897, 3.797, 12.504], [9.786, 10.264, 6.086], [10.114, 6.482, 6.464], [3.222, 9.884, 6.406], [6.782, 3.162, 5.816], [10.139, 8.957, 14.931], [1.79, 0.205, 12.213], [4.653, 4.762, 6.826], [9.652, 3.538, 6.1], [5.668, 6.132, 10.452], [1.123, 6.972, 10.855], [3.261, 10.345, 7.958], [5.71, 2.716, 9.804], [4.856, 7.189, 11.365], [2.115, 7.82, 9.834], [2.573, 1.587, 9.896], [0.984, 6.332, 12.322], [9.175, 4.836, 8.722], [6.327, 1.685, 5.326], [5.993, 0.391, 6.254], [6.529, 10.175, 9.863], [9.416, 7.686, 14.247], [0.166, 2.249, 5.959], [3.303, 5.57, 6.401], [2.197, 6.672, 13.364], [5.41, 5.811, 7.792], [2.508, 6.942, 6.818], [4.487, 0.488, 11.561], [3.618, 6.155, 13.943], [7.589, 9.025, 9.363], [2.224, 7.022, 8.411], [3.272, 8.268, 6.326], [9.987, 6.098, 8.056], [8.67, 9.215, 6.616], [1.891, 0.118, 5.785], [8.371, 8.724, 10.789], [4.352, 3.371, 7.662], [7.035, 10.48, 12.397], [10.084, 5.055, 5.654], [0.534, 0.724, 6.488], [9.913, 4.492, 10.102], [1.067, 7.062, 6.107], [0.447, 1.989, 13.562], [4.66, 6.325, 12.727], [8.748, 9.251, 8.238], [8.274, 3.358, 5.245], [9.363, 3.619, 7.684], [5.638, 2.512, 8.251], [3.148, 2.284, 12.954], [5.823, 10.142, 11.316], [9.083, 6.598, 15.412], [10.077, 3.711, 11.485], [4.597, 10.316, 5.686], [0.81, 0.624, 8.118], [6.348, 6.304, 8.991], [0.404, 1.024, 12.238], [3.297, 0.638, 12.729], [2.168, 0.381, 9.008], [7.698, 5.417, 8.986], [9.669, 10.461, 12.354], [3.529, 7.576, 10.593], [9.752, 10.179, 16.399], [3.967, 6.776, 19.396], [6.914, 9.269, 19.95], [1.723, 1.436, 23.103], [1.77, 3.115, 19.276], [1.92, 8.137, 18.682], [3.472, 7.834, 23.535], [3.472, 10.642, 23.476], [6.971, 10.643, 23.483], [6.974, 2.585, 23.534], [3.472, 5.392, 23.481], [7.228, 1.515, 19.566], [3.273, 4.372, 19.936], [0.184, 1.444, 16.017], [8.712, 5.439, 21.527], [8.036, 0.532, 15.73], [8.721, 8.16, 21.72], [8.721, 1.438, 23.106], [5.221, 10.687, 21.522], [0.4, 4.36, 15.273], [4.926, 5.574, 17.135], [5.24, 8.478, 19.023], [8.791, 9.137, 17.8], [1.722, 6.686, 23.108], [5.162, 10.429, 18.234], [0.047, 9.748, 19.938], [8.711, 10.687, 21.522], [5.911, 1.475, 15.495], [6.97, 5.394, 23.489], [5.221, 5.438, 21.526], [5.223, 1.437, 23.107], [1.606, 1.638, 17.909], [5.21, 5.133, 19.176], [5.168, 7.972, 17.067], [3.472, 2.582, 23.533], [-0.027, 4.023, 22.008], [1.817, 3.35, 14.062], [1.91, 6.264, 19.51], [1.72, 5.434, 21.525], [1.061, 7.267, 16.67], [3.474, 9.272, 22.005], [1.723, 2.908, 21.716], [5.222, 8.159, 21.722], [1.72, 10.683, 21.52], [1.882, 10.282, 19.238], [8.482, 6.008, 19.502], [-0.03, 10.642, 23.473], [-0.027, 7.834, 23.533], [3.082, 1.535, 19.795], [9.452, 1.247, 18.297], [-0.027, 9.271, 22.004], [-0.121, 6.6, 19.536], [6.972, 4.028, 22.01], [8.397, 2.875, 18.622], [6.974, 7.836, 23.536], [3.473, 4.023, 22.007], [-0.101, 3.471, 19.882], [10.407, 5.648, 16.613], [-0.026, 2.583, 23.532], [8.721, 6.689, 23.111], [5.225, 2.91, 21.722], [7.206, 4.3, 19.836], [8.617, 10.304, 19.374], [5.223, 6.688, 23.111], [8.722, 2.911, 21.719], [-0.029, 5.393, 23.479], [3.57, 9.403, 19.962], [5.136, 1.347, 19.522], [1.523, 4.842, 18.114], [1.722, 8.157, 21.718], [6.632, 6.752, 19.175], [6.972, 9.277, 22.008], [5.702, 9.587, 14.911], [8.932, 2.874, 14.555], [5.104, 3.133, 18.569], [4.618, 3.284, 16.143], [10.185, 6.914, 13.05], [8.166, 8.43, 13.452], [1.349, 8.317, 17.45], [8.947, 4.875, 17.879], [4.252, 6.947, 15.221], [1.356, 1.816, 16.53], [1.157, 9.671, 17.254], [3.742, 3.348, 10.644], [3.431, 4.618, 14.364], [7.109, 1.498, 16.074], [2.332, 2.453, 15.819], [0.944, 4.627, 12.235], [7.55, 2.628, 16.81], [4.777, 6.792, 16.507]]}, "run_times": ["melt and quench of 2 cells with the learned potential PET-MAD, 64 runs (162 atoms): 2,868 to 6,389 s each on 4 vCPUs (AMD EPYC).", "r²SCAN relaxation, 128 runs (162 atoms): 114 to 1,656 s each on 16 vCPUs (AMD EPYC, Intel Xeon).", "HSE06 single point, 4 runs (162 atoms): 556 to 766 s each on 16 vCPUs (AMD EPYC, Intel Xeon)."]}